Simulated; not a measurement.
{"formula": "CoNi5", "space_group": "P4/mmm", "property": "plasma frequency and Fermi velocity", "method": {"name": "r²SCAN", "program": "The DFT code and BoltzTraP2 26.3.1", "known_error": "In our tests on 28 metals, its plasma frequencies missed the measured ones by 13% in the median and were mostly too high, most of all in the magnets Fe and FeSn, at 1.7 and 2.6 times the measured."}, "notes": ["BoltzTraP2 interpolated the bands from 304 irreducible k-points. The sums over the Fermi surface are at 300 K, without spin–orbit coupling. The plasma frequency is Drude's, unscreened. All electrons are taken to have one mean free path λ, which isn't calculated. Correlations that make electrons heavier are left out.", "These are the figures of the magnetic order that is given, and can change much with that order.", "The remaining notes are on the crystal's structure and ground state.", "r²SCAN puts the magnetic metals Cr, Fe and Co too low in energy beside many of their compounds, so one that has been made can seem unstable, most of all where that element is among its competing phases.", "r²SCAN can give a metal moments that are too large, or that the real one lacks, and can choose the wrong order."], "values": {"plasma_frequency_eV": 6.95, "rms_fermi_velocity_1e5_m_per_s": 4.32, "resistivity_times_mean_free_path_1e-16_ohm_m2": 5.83, "lowest_plasma_frequency_eV": 6.59, "highest_plasma_frequency_eV": 7.12, "resistivity_times_mean_free_path_along_best_axis_1e-16_ohm_m2": 5.06, "resistivity_times_mean_free_path_along_worst_axis_1e-16_ohm_m2": 8.41, "spin_polarisation_of_current_percent": 46}, "structure": {"cell": {"a": 2.45, "c": 10.532}, "sites": [["Co", "1a", 0, 0, 0], ["Ni", "1d", 0.5, 0.5, 0.5], ["Ni", "2g", 0, 0, 0.3349], ["Ni", "2h", 0.5, 0.5, 0.1672]], "relaxed_in": "r²SCAN", "starting_structure": "a calculated one from the Alexandria database"}, "ground_state": {"method": "r²SCAN", "program": "dft", "energy_above_hull_meV_per_atom": 7, "magnetic_order": "ferromagnetic"}, "notes_on_the_results": {"notes": ["The plasma frequency is 7.12 eV in the ab plane and 6.59 along c, with a root mean square of 6.95.", "The resistivity times λ is 5.06 × 10⁻¹⁶ Ω m² in the ab plane and 8.41 along c, with a harmonic mean of 5.83.", "The mean plasma frequency is 5.93 eV for the majority spin and 3.62 eV for the minority spin, which add in squares. In these sums the two spins have 0.14 and 0.91 states per eV and atom, with root-mean-square velocities of 10.1 and 2.42 × 10⁵ m/s. With one relaxation time, the current's spin polarisation is 46%, in favour of the majority spin."]}, "run_times": {"this_property": ["r²SCAN single point with band energies (6 atoms, 1,568 k-points, bands at 128 k-points, spin-polarised): 16 s on 4 vCPUs (AMD EPYC).", "r²SCAN single point with band energies, 2 runs (6 atoms, 1,568 k-points, spin-polarised): 12 s (bands at 320 k-points) and 14 s (bands at 304 k-points) on 16 vCPUs (AMD EPYC).", "BoltzTraP2, band interpolation and Boltzmann transport, 2 runs (6 atoms): 83 s (19 bands, 128 irreducible k-points) and 83 s (21 bands, 304 irreducible k-points) on 4 vCPUs (Intel Xeon).", "Together these used 19 vCPU-minutes."]}}